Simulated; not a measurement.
{"property": "adsorption energy", "adsorbate": "SiMe2(NMe2)2", "adsorbate_name": "bis(dimethylamino)dimethylsilane", "adsorbate_formula": "C6H18N2Si", "surface": "bare β-Mo₂N(001)", "series": ["Adsorption of SiMe2(NMe2)2 on the bare (100) faces of cubic nitrides and carbides, changing the compound"], "definition": "The energy of the slab with one adsorbate, less those of the relaxed clean slab and the free adsorbate, so that a negative one means binding. It has no zero-point, thermal or spin–orbit term.", "method": "Plane-wave PAW DFT, with a dipole correction and Gaussian smearing of 0.2 eV, extrapolated to none. r²SCAN+rVV10 relaxed the slabs at a cutoff of 570 eV with a shifted 2×2 mesh, and their energies are single points with a Γ-centred 3×3 mesh. rev-vdW-DF2 and vdW-DF2 each relaxed the lowest structure and its references again, with no search of its own (so a looser form may be lower in it) and with the slab scaled to its own lattice, at 510 eV (570 for vdW-DF2). The free adsorbate is in a box, at Γ with 0.01 eV of smearing, relaxed from a conformer that the learned potential OrbMol chose. The DFT code's cutoffs are the middle of a smooth edge, and its single points have its search for lower electronic states. The slab's runs have no spin, though r²SCAN+rVV10 would lower the clean one's free energy at this smearing by 0.04 eV by making it magnetic, which is probably an artefact.", "slab": "The slab was cut from the bulk crystal, with 4 atomic layers. The lowest 2 are held at the bulk's places. The best arrangements from annealing with the learned potential PET-MAD-S were at most 0.01 eV lower in DFT. Its cell has 64 Mo and 32 N, and one adsorbate on one side, which is 0.69 per nm².", "search": "The learned potential PET-MAD with D3 and another learned potential proposed poses from 240 starts and 48 further moves. DFT took a few steps in 10 trials, and went on to relax 3. The search was for the whole molecule, and didn't look for its reactions, whose products may lie much lower. Starts were put in contact, so a barrier may lie between the gas and a structure here.", "known_errors": "Against 5 measured energies of small molecules on RuO₂, IrO₂ and TiN, r²SCAN+rVV10 failed our check. It missed them by 0.47 eV on average (41% of their mean), mostly binding too strongly. The other methods' errors in the energies were 31% in rev-vdW-DF2, 17% in vdW-DF2 and 36% in RPBE. None of those adsorbates had Si. Against the RPA on its own structures, on Cu, Ru, Mo and TiN, r²SCAN+rVV10 bound molecules more strongly by 0.42 eV on average (44%, in 38 cases), and atoms and radicals by 0.45 eV (12%, in 17). rev-vdW-DF2 did so by 21% and 13%. In 70 random cases, two searches that were at least as thorough as this one differed by over 0.05 eV in five (by up to 1.2 eV, or about 50%), and in a sixth only one of them found a minimum with the molecule whole. So a lower structure is missed in a few per cent or more. In 25 cases, 1.3 to 2 times the area moved the energy by 0.02 eV on average (1%), and 0.19 at most. On ten metallic faces two more held layers moved CO's and O's energies by 0.06 eV on average (2%), and by 0.13 at most.", "notes": ["The energies here count from a higher, metastable form."], "adsorption_energy_eV": {"r²SCAN+rVV10": -2.06, "rev-vdW-DF2": -1.78, "vdW-DF2": -1.17}, "agreement": "The 3 functionals agree on the sign. They span 0.89 eV, or 43% of r²SCAN+rVV10's value.", "log10_of_the_desorption_rate_per_s": {"about": "Only an estimate, which takes the binding energy for the barrier. Its prefactor of 1e16 per second is assumed, and could be off by two or three powers of ten. Each 0.1 eV of error in the energy is about another, and r²SCAN+rVV10 mostly binds too strongly, so the true rate is probably higher, and may lie outside the range. A reaction may come first.", "150 °C": {"r²SCAN+rVV10": -9, "range_over_the_functionals": [-9, 2]}, "300 °C": {"r²SCAN+rVV10": -2, "range_over_the_functionals": [-2, 6]}}, "in_r²SCAN+rVV10": {"geometry": {"about": "A bond here is a distance within 0.4 Å of the sum of two covalent radii, or 0.3 Å with H.", "binding": "2 of its N are each bonded to 1 Mo of the surface.", "bonds_to_the_surface": {"adsorbate N (which had bonds to 2 C and 1 Si) to surface Mo (which had 3 N among its neighbours)": {"ang": [2.38], "bond_index_ICOBI": [0.32]}, "adsorbate N (which had bonds to 2 C and 1 Si) to surface Mo (which had 2 N among its neighbours)": {"ang": [2.42], "bond_index_ICOBI": [0.28]}}, "height_of_its_lowest_N_over_the_outermost_Mo_and_N_ang": 2.24, "its_most_changed_bonds_free_and_adsorbed_ang": {"Si–N": [[1.724, 1.809], [1.724, 1.802]], "C–N": [[1.445, 1.487], [1.445, 1.487], [1.448, 1.489], [1.448, 1.483]]}, "largest_move_in_the_slab_but_for_H_ang": {"N": 0.12}, "shortest_distance_to_its_periodic_images_ang": 4.91}, "parts_of_the_energy_eV": {"straining_the_slab": 0.21, "straining_the_adsorbate": 0.84, "between_its_periodic_images_without_the_slab": 0.0, "joining_the_two_in_those_shapes": -3.11}, "rVV10's_term_within_the_whole_eV": -0.97, "bader_charges_e": {"net_on_the_adsorbate's_atoms": -0.09, "at_its_closest_bonds_before_and_after": {"surface Mo (which had 3 N among its neighbours)": [0.94, 1.01], "adsorbate N (which had bonds to 2 C and 1 Si)": [-1.53, -1.46], "surface Mo (which had 2 N among its neighbours)": [0.62, 0.77]}}, "dipole_of_the_free_adsorbate_debye": 0.06, "work_function_clean_and_covered_eV": [3.79, 2.64], "d_band_centre_of_the_clean_site_from_the_fermi_level_eV": {"Mo": -0.35}, "other_relaxed_structures": [{"binding": "2 of its N are each bonded to 1 Mo of the surface.", "closest_bonds": ["adsorbate N (which had bonds to 2 C and 1 Si) to surface Mo (which had 3 N among its neighbours), 2.37 Å", "adsorbate N (which had bonds to 2 C and 1 Si) to surface Mo (which had 2 N among its neighbours), 2.49 Å"], "energy_from_the_same_zero_eV": -1.93}], "structure": {"about": "In Å, from the slab's nearest atom, with z along the outward normal.", "cell_ang": [[12.014, 0.0, 0.0], [0.0, 12.014, 0.0], [0.0, 0.0, 27.0]], "adsorbate": ["Si 1.66 -0.43 3.04", "C 1.67 0.03 4.86", "H 0.82 -0.44 5.38", "H 2.57 -0.36 5.34", "H 1.62 1.10 5.07", "C 1.85 -2.28 2.96", "H 2.77 -2.59 2.44", "H 1.03 -2.79 2.45", "H 1.92 -2.69 3.97", "C 3.19 1.82 2.64", "N 3.10 0.38 2.31", "C 4.33 -0.22 2.88", "H 4.11 2.22 2.18", "H 2.33 2.38 2.27", "H 3.27 1.99 3.73", "H 5.20 0.28 2.43", "H 4.41 -1.28 2.64", "H 4.39 -0.07 3.97", "C -0.27 1.51 2.79", "N 0.07 0.13 2.38", "C -0.99 -0.73 2.98", "H 0.43 2.24 2.37", "H -0.27 1.62 3.89", "H -1.26 1.75 2.41", "H -0.86 -1.77 2.69", "H -1.96 -0.40 2.59", "H -1.00 -0.64 4.07"], "nearest_atoms_of_the_slab": ["Mo 0.00 0.00 0.00", "Mo 3.02 0.08 -0.09", "N 1.50 1.58 0.12", "N 4.52 -1.47 0.18", "Mo 2.99 -2.98 -0.07", "Mo 3.04 3.12 -0.07", "N -1.52 -1.48 0.19", "Mo 6.05 0.05 -0.08", "Mo 0.01 3.07 -0.17", "N 1.50 -4.47 0.22", "Mo -0.01 -2.98 -0.18", "Mo -3.01 0.04 -0.16", "N 4.54 4.58 0.25", "Mo 6.03 3.07 -0.18", "Mo -2.99 3.04 -0.07", "N 7.52 1.56 0.24", "N -1.51 4.55 0.24", "Mo 6.01 -2.95 -0.16", "Mo -3.03 -2.98 -0.06"]}}, "as_the_other_functionals_relaxed_it": {"rev-vdW-DF2": {"lattice_longer_by_percent": 0.3, "bond_from_its_N_to_Mo_ang": 2.38}, "vdW-DF2": {"lattice_longer_by_percent": 2.9, "bond_from_its_N_to_Mo_ang": 2.54}}, "orbital_levels_from_the_vacuum_eV": {"about": "An empty level within 1.2 eV of the vacuum is left out.", "r²SCAN+rVV10": {"free_adsorbate": {"highest_filled": -4.92}}}, "runs_below": "They are those on the slab with its adsorbate, and any that ran out of memory. The references' had like inputs, and are left out with their warnings. The first steps were stopped after six on purpose, which the DFT code can call a failure.", "run_times": ["relaxations with a learned potential, and not DFT (123 atoms): 51 s on one shared H100.", "search for poses with the learned potential PET-MAD-S 1.6.0 and D3 (123 atoms): 1,403 s on 16 vCPUs (AMD EPYC).", "r²SCAN+rVV10 first steps from several poses in the DFT code, 3 runs (123 atoms): 2,179 to 3,791 s each on 8 vCPUs (Intel Xeon).", "r²SCAN+rVV10 relaxation, 3 runs (123 atoms): 952 to 1,993 s each on 8 vCPUs (Intel Xeon).", "r²SCAN+rVV10 single point, 2 runs (123 atoms): 355 to 748 s each on 16 vCPUs (AMD EPYC, Intel Xeon).", "rev-vdW-DF2 relaxation (123 atoms): 1,412 s on 8 vCPUs (Intel Xeon).", "rev-vdW-DF2 single point (123 atoms): 135 s on 16 vCPUs (AMD EPYC).", "vdW-DF2 relaxation (123 atoms): 1,575 s on 8 vCPUs (Intel Xeon).", "vdW-DF2 single point (123 atoms): 393 s on 16 vCPUs (Intel Xeon)."]}